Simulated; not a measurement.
{"formula": "CuNbS3", "space_group": "Pnma", "property": "point defect", "of": {"defect": "Eu on Cu's site"}, "method": {"name": "r²SCAN supercell at one k-point, searched from several starting structures in PBEsol, corrected for its size, and set against HSE06's band edges", "program": "VASP 6.6.1, with our DFT code for the band edges and the permittivity, and pydefect 0.10.1 for the correction", "known_error": "Levels of a 4f shell weren't checked against measurement, but in r²SCAN Eu's lay 1.1 and 2.9 eV nearer the valence band, in two crystals, than an empirical model of spectra puts them; formation energies were 0.5 eV off for Schottky and Frenkel pairs, nearly all in halides, and a like calculation of neutral oxygen vacancies was 0.8 eV off."}, "notes": ["Charges from +4 to 0 were calculated, in a supercell of 60 atoms whose images lie 9.5 Å apart. There, at one mean-value k-point, away from Γ, VASP relaxed 17 defect structures with PBEsol, and then, with r²SCAN, the best at each charge that the defect held. A relaxation stops, often at its first step in the second functional, once it is predicted to gain under 4 meV more in the first or 8 meV in the second, and that gain is counted. One that runs out of steps may have up to 50 meV left. The size correction (after Kumagai and Oba) uses a static permittivity of 9 to 55 by axis, from our DFT code's perturbation theory with r²SCAN. That functional gives this crystal a direct gap of only 0.54 eV, so the permittivity is a rough one, from a coarse k-mesh that avoids the points of high symmetry.", "Where Eu has a partly filled d or f shell, its levels are less sure, since r²SCAN misplaces such a shell. Spin–orbit coupling is left out, though it is strong in the f shell of Eu.", "The remaining notes are on the crystal's structure and ground state.", "r²SCAN puts Cu's and Ag's filled d levels too high, so such a compound's gap is typically 0.6 to 1.1 eV too narrow, and can close."], "caution": "Some of these results are doubtful; see the notes after them.", "values": {"host_band_gap_eV": 1.01, "stable_charges": [1, 0], "further_charges_may_be_stable": true, "transition_levels": [{"charges": "+1/0", "above_valence_band_eV": null, "below_conduction_band_eV": null}], "formation_energy_with_fermi_level_at_valence_band_top_eV": {"+1": 0.06, "0": null}, "formation_energy_with_fermi_level_in_mid_gap_eV": 0.57, "growth_for_these_energies": {"favours_the_defect": "most", "chemical_potentials_from_elements_at_0_K_eV": {"Eu": -4.98, "Cu": -0.69}, "in_equilibrium_with": ["solid NbS₃ from the Materials Project", "solid Eu₂CuS₃ (structure by analogy)", "solid EuNb₃S₆ from our own calculations"]}, "unpaired_electrons": {"+1": 7}}, "structure": {"cell": {"a": 9.542, "b": 3.512, "c": 11.926}, "sites": [["Cu", "4c", 0.2287, 0.25, 0.2132], ["Nb", "4c", 0.3944, 0.25, 0.8657], ["S", "4c", 0.277, 0.25, 0.3988], ["S", "4c", 0.4182, 0.25, 0.0986], ["S", "4c", 0.4157, 0.25, 0.6748]], "relaxed_in": "r²SCAN", "starting_structure": "a calculated one from the Open Quantum Materials Database"}, "ground_state": {"method": "r²SCAN", "program": "our DFT code", "energy_above_hull_meV_per_atom": 0, "magnetic_order": "none"}, "notes_on_the_results": {"notes": ["Aligned by the mean electrostatic potential, HSE06's valence-band top lies 0.43 eV below r²SCAN's, and its conduction-band bottom 0.09 eV above r²SCAN's, whose gap is 0.50 eV with the supercell's settings. Unless it is said below, a deep level stays put while those edges move, so its depth changes by that edge's shift.", "The level (+1/0) isn't given: a further electron may well be held like the one before it, but this method can't show how deeply. It isn't known whether the defect can turn negative.", "At a charge of +1, with seven unpaired electrons and 95% of the atoms' spin on one Eu, it has 6 S at 2.72 to 2.93 Å, where Cu had 4 S at 2.27 Å (of which 2 S are now 3.50 to 4.97 Å away), and lies 2.8 Å off the site.", "A known phase that wasn't calculated might rule that growth out.", "These further numbers aren't settled. A state at a charge of +2 isn't counted, since a carrier is too loosely held for this method to be trusted on its energy. If it is counted, then by r²SCAN's own states, at +2, +1 and 0, (+2/+1) lies 0.05 eV above the valence-band top, and (+1/0) lies 0.05 eV inside the conduction band. A carrier in a wide orbital is counted from its band edge there, and moves with it from r²SCAN to HSE06. The energy of so spread an electron depends on the cell. At its one k-point, the perfect crystal's lowest empty level lies 0.10 eV above the conduction-band bottom. The energy of so spread a hole depends on the cell. At its one k-point, the perfect crystal's highest filled level lies 0.16 eV below the valence-band top.", "These numbers aren't settled, and are only for information. With the Fermi level at the valence-band top, the formation energy came out at 1.02 eV or less at a charge of 0. A bound isn't a run's energy, but that of the next charge with a weakly bound carrier added.", "Each charge's spin was set by Hund's rule. At a charge of +1 it has moved so far that it is really an interstitial beside a vacancy. Only the nearest neighbours are listed, so longer bonds may be left out."]}, "run_times": {"this_property": ["Our DFT code, r²SCAN single point (20 atoms, 24 k-points): 18 s on 4 vCPUs (Intel Xeon).", "Our DFT code, HSE06 single point with band energies (20 atoms, 48 k-points, bands at 3 k-points): 2.5 min on 32 vCPUs (Intel Xeon).", "Our DFT code, r²SCAN single point with band energies (20 atoms, 48 k-points, bands at 4 k-points): 21 s on 4 vCPUs (Intel Xeon).", "Our DFT code, r²SCAN DFPT permittivity and Born charges with their ground state (20 atoms, 24 k-points): 5.8 min on 16 vCPUs (Intel Xeon).", "Our DFT code, r²SCAN DFPT Γ-point phonons with their ground state (20 atoms, 24 k-points): 45 min on 16 vCPUs (Intel Xeon).", "pydefect, finite-size charge corrections, 14 runs: 2 to 3 s each on 4 vCPUs, summing to 30 s.", "Its runs, timed or not, include those on the perfect crystal, and any on an element, but not those behind its hull of competing phases."]}}